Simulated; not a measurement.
{"formula": "Li2O", "space_group": "Fm-3m", "property": "point defect", "of": {"defect": "interstitial Cu"}, "method": {"name": "r²SCAN supercell at one k-point, searched from several starting structures in PBEsol, corrected for its size, and set against HSE06's band edges", "program": "VASP 6.6.1, with our DFT code for the band edges and the permittivity, and pydefect 0.10.1 for the correction", "known_error": "This sort of defect wasn't checked systematically, but donors' levels deeper than 0.1 eV were 0.4 eV from measured ones on average, and anion vacancies' 0.6 eV; formation energies were 0.5 eV off for Schottky and Frenkel pairs, nearly all in halides, and a like calculation of neutral oxygen vacancies was 0.8 eV off."}, "notes": ["The remaining notes are on the crystal's structure and ground state.", "The gap in r²SCAN is typically 20 to 30% too narrow, by our tests."], "caution": "Some of these results are doubtful; see the notes after them.", "values": {"host_band_gap_eV": 6.66, "stable_charges": [2, 1, 0], "further_charges_may_be_stable": true, "transition_levels": [{"charges": "+2/+1", "above_valence_band_eV": 1.18, "below_conduction_band_eV": 5.48}, {"charges": "+1/0", "above_valence_band_eV": null, "below_conduction_band_eV": null}], "formation_energy_with_fermi_level_at_valence_band_top_eV": {"+3": 0.13, "+2": -0.27, "+1": 0.91, "0": null, "-1": 13.37}, "formation_energy_with_fermi_level_in_mid_gap_eV": 4.24, "growth_for_these_energies": {"favours_the_defect": "most", "chemical_potentials_from_elements_at_0_K_eV": {"Cu": 0.0}, "in_equilibrium_with": ["elemental Cu"]}, "unpaired_electrons": {"+2": 1, "+1": 0, "0": 1}}, "structure": {"cell": {"a": 4.573}, "sites": [["Li", "8c", 0.25, 0.25, 0.25], ["O", "4a", 0, 0, 0]], "relaxed_in": "r²SCAN", "starting_structure": "a measured one from the Crystallography Open Database"}, "ground_state": {"method": "r²SCAN", "program": "our DFT code", "energy_above_hull_meV_per_atom": 0, "magnetic_order": "none"}, "notes_on_the_results": {"notes": ["Charges from +3 to −1 were calculated, in a supercell of 81 atoms whose images lie 9.7 Å apart. There, at one mean-value k-point, away from Γ, VASP relaxed 20 defect structures with PBEsol, and then, with r²SCAN, the best at each charge that the defect held. A relaxation stops, often at its first step in the second functional, once it is predicted to gain under 4 meV more in the first or 8 meV in the second, and that gain is counted. One that runs out of steps may have up to 50 meV left. The size correction (after Kumagai and Oba) uses a static permittivity of 7.0.", "Aligned by the mean electrostatic potential, HSE06's valence-band top lies 0.82 eV below r²SCAN's, and its conduction-band bottom 0.08 eV above r²SCAN's, whose gap is 5.76 eV with the supercell's settings. Unless it is said below, a deep level stays put while those edges move, so its depth changes by that edge's shift.", "It isn't known whether the defect can turn negative.", "At a charge of +1, it has 4 O at 1.94 to 2.10 Å and 4 Li at 2.27 Å, and one Li atom has moved 2.1 Å away from it. At a charge of +2, with one unpaired electron and 61% of the atoms' spin on one Cu, it has 4 O at 1.88 to 2.20 Å, and one Li atom has moved 2.1 Å away from it. At a charge of 0 the defect has the localised electron. 31% of its orbital is on one Cu, with 42% in all on four O nearby. The Cu's 4 bonds to O, of 1.94 to 2.10 Å, lengthen by between 0.11 and 0.18 Å.", "The following capture's numbers are only for information, and aren't settled, since the energy of one of its two charges isn't. At a charge of 0 the defect can capture a hole from the valence-band top, which frees 4.94 eV. The atoms then move, and give 1.26 eV to phonons, so the emission peaks at 3.68 eV. Of that relaxation, 0.39 eV is the correction for the cell's size, mostly for the ions' polarisation beyond it. The motion and its forces are only those within the cell. By the forces that set off that motion, the phonons' mean energy is 70 meV, and so the Huang–Rhys factor is 18. That makes the band 0.70 eV wide at half its height in the cold, and 0.75 eV at 300 K. The two states' parabolas cross 2.7 eV up, which is the classical barrier to capture without light. Any error in HSE06's gap passes into these energies. Stiff modes rule the phonons' mean energy, so the Huang–Rhys factor is a lower bound. In our tests in GaN, this method's emission peaks were 0.15 to 0.9 eV too low.", "Where Cu has a partly filled d or f shell, its levels are less sure, since r²SCAN misplaces such a shell. At charges of +3, +1 and −1, six of the structures began with this Cu exchanged with a nearby Li. Low-lying results were relaxed at neighbouring charges too. The promising ones were relaxed with r²SCAN too, and were to count only where they lay over 0.05 eV below the best other structure. In VASP's runs with r²SCAN, those led to a lower structure than the rest of the search did, by 0.18 eV at +3, 0.44 eV at +2 and 0.65 eV at +1. At +3, +2 and +1 this Cu has taken the place of one Li, and lies 0.16 to 0.25 Å from that site. So the defect is there really Cu on Li's site, with an interstitial Li 2.28 to 2.37 Å away. At +2 that Li has 7 Li at 2.01 to 2.22 Å, 6 O at 2.09 to 2.30 Å and 1 Cu at 2.34 Å. No barrier between the forms was calculated, so a higher one may persist, with other levels. With a shallow or a trapped carrier, the defect keeps the form that it has at the charge which binds that carrier. At −1 a structure with this Cu on Li's site and one with it as an ordinary interstitial are about equally low, so which of them the defect takes is uncertain. The distortions that might trap a carrier at +1 were sought only on the Cu and the atoms nearest it, which needn't include the displaced Li. Once this Cu has the site of one Li, and that atom lies about 3.2 Å away or more, the two are taken as separate defects, and aren't counted here. Those may together cost less.", "Where this defect's charge is +3, +2 or +1, an atom has left its site, or a carrier lies some way off, so the defect has no clear centre. The size correction's point charge is then put at whichever of several places, among the defect's parts, makes the correction largest. One point charge describes so extended a defect only roughly, so those energies and their levels are less sure.", "At a charge of 0 the electron settles deeply on Cu, whose empty levels r²SCAN may put far too low, so that charge's energy and levels aren't settled.", "These numbers aren't settled, and are only for information. With the Fermi level at the valence-band top, the formation energy came out at 5.85 eV at a charge of 0. A localised carrier's energy is from an orbital of the distorted cell without it, and moves with its band edge from r²SCAN to HSE06. Counted from the valence-band top, the runs put the level (+1/0) at 4.94 eV.", "With the Fermi level less than 0.13 eV above the valence-band top its energy is below zero, so it would form until it had pushed the Fermi level back.", "The size correction reaches 3.5 eV, so the energy at a charge of +3 and +2 is less sure. Each charge's spin was chosen in PBEsol, at a k-point that splits degenerate levels, so a higher one may be the true one. Only the nearest neighbours are listed, so longer bonds may be left out. HSE06 often makes so wide a gap too narrow, by a few tenths of an eV or, in the widest, by over 2 eV, so levels may lie further from one edge or both than is given, and one just inside the true gap may be missed. The edges' error also passes into the formation energies of charged states, and of those with a shallow or localised carrier."]}, "run_times": {"this_property": ["Our DFT code, r²SCAN single point (3 atoms, 7×7×7 k-mesh): 1 s on 4 vCPUs (AMD EPYC).", "Our DFT code, HSE06 single point with band energies (3 atoms, 6×6×6 k-mesh, bands at 1 k-point): 3 s on 16 vCPUs (Intel Xeon).", "Our DFT code, r²SCAN single point with band energies (3 atoms, 9×9×9 k-mesh, bands at 4 k-points): 1 s on 4 vCPUs (AMD EPYC).", "Our DFT code, r²SCAN DFPT Γ-point phonons, permittivity and Born charges with their ground state (3 atoms, 7×7×7 k-mesh): 3 s on 4 vCPUs (AMD EPYC).", "pydefect, finite-size charge corrections, 32 runs: 2 to 6 s each on 4 vCPUs, summing to 97 s.", "Its runs, timed or not, include those on the perfect crystal, and any on an element, but not those behind its hull of competing phases."]}}